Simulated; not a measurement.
{"formula": "Tl3NdY2Se6", "space_group": "C2/m", "property": "relaxed structure and formation energy", "method": {"name": "r²SCAN+rVV10", "program": "our DFT code"}, "notes": ["A learned potential took the relaxation's first steps, and DFT finished it. No distortion of lower symmetry was looked for, except any that an order of spins or orbitals brings, so the crystal may be unstable against one.", "The values with spin–orbit coupling rest on a further run, with no atom moved. All the others leave it out. In our tests on six compounds, our DFT code and VASP differed by 0.01 eV per atom on average in the coupling's effect on the formation energy.", "The hull is built from a list of measured and predicted phases of these elements, in the same method. Most of those were relaxed by a learned potential and then loosely by DFT, which in a few left the potential's cell as it was.", "A label such as Tl1 counts that element's sites, in the structure's order.", "Our list of phases has no other structure of this formula, so none was compared.", "Nd is calculated as trivalent, with its 4f electrons held in the core, so their moment and levels are left out. Its PAW file is pslibrary's, regenerated with an added f projector that was set by agreement with VASP.", "Holding 4f in the core leaves false steps in formation energy from one lanthanide to the next. The energy above the hull mostly cancels these steps. A frozen 4f shell overstates the lanthanides' contraction. In our r²SCAN tests against measured cells, insulators' volumes were typically 2% too large with Pr or Nd and 1 to 2% too small with Dy to Tm, against 0.5% too large with Y, La or Lu.", "The gap in r²SCAN+rVV10 is typically 20 to 30% too narrow, by our tests.", "Its values with spin–orbit coupling are our DFT code's without it, plus the changes that VASP finds in r²SCAN, since our DFT code can't add it with our PAW files that hold 4f electrons in the core."], "values": {"formation_energy_eV_per_atom": -1.598, "energy_above_hull_meV_per_atom": 2, "band_gap_eV": 1.41, "gap_is_direct": false, "least_direct_gap_eV": 1.92, "density_g_per_cm3": 6.69, "volume_Å3_per_atom": 29.16, "magnetic_order_without_4f_moments": "none", "formation_energy_with_spin_orbit_eV_per_atom": -1.566, "band_gap_with_spin_orbit_eV": 1.38, "least_direct_gap_with_spin_orbit_eV": 1.74, "dimensions_of_bonding": 3, "is_polar": false, "nearest_neighbours_Å": {"Y–Se": 2.87, "Nd–Se": 2.95, "Tl–Se": 3.26}, "neighbours": {"Tl1": "6 Se (2 at 3.26 and 4 at 3.31 Å) [TlSe₆ octahedron, angles 78 to 102°]", "Tl2": "6 Se (2 at 3.26 and 4 at 3.31 Å) [TlSe₆ octahedron, angles 78 to 103°]", "Nd": "6 Se at 2.95 Å [NdSe₆ octahedron, angles 87 to 93°]", "Y": "6 Se (2 at 2.87 and 4 at 2.88 Å) [YSe₆ octahedron]", "Se1": "2 Y at 2.87 Å, 1 Nd at 2.95 Å and 3 Tl (1 at 3.26 and 2 at 3.31 Å)", "Se2": "2 Y at 2.88 Å, 1 Nd at 2.95 Å and 3 Tl (1 at 3.26 and 2 at 3.31 Å)"}, "lowest_mixture_of_other_formulas": [{"formula": "TlYSe2", "space_group": "R-3m", "share_of_atoms": 0.667, "formation_energy_eV_per_atom": -1.608, "structure_is_from": "the Materials Project"}, {"formula": "TlNdSe2", "space_group": "R-3m", "share_of_atoms": 0.333, "formation_energy_eV_per_atom": -1.585, "structure_is_from": "the Materials Project"}], "energy_above_that_mixture_meV_per_atom": 2}, "structure": {"cell": {"a": 7.254, "b": 12.56, "c": 8.053, "beta": 107.47}, "sites": [["Tl", "2a", 0, 0, 0], ["Tl", "4g", 0, 0.3355, 0], ["Nd", "2d", 0, 0.5, 0.5], ["Y", "4h", 0, 0.1669, 0.5], ["Se", "4i", 0.2273, 0, 0.7071], ["Se", "8j", 0.2405, 0.3292, 0.7094]], "relaxed_in": "r²SCAN+rVV10", "before_relaxation": {"source": "a calculated one from the Alexandria database", "space_group": "C2/m", "cell": {"a": 7.339, "b": 12.708, "c": 8.14, "beta": 107.49}, "sites": [["Tl", "2a", 0, 0, 0], ["Tl", "4g", 0, 0.3348, 0], ["Nd", "2d", 0, 0.5, 0.5], ["Y", "4h", 0, 0.1667, 0.5], ["Se", "4i", 0.2274, 0, 0.7056], ["Se", "8j", 0.2397, 0.3294, 0.7073]]}}, "notes_on_the_results": {"notes": ["Through its 6 Se, each Tl shares edges with 6 Tl, 2 Nd and 4 Y, and corners with 2 Nd and 4 Y. Through its 6 Se, Nd shares edges with 6 Tl and 6 Y, and corners with 6 Tl. Through its 6 Se, Y shares edges with 6 Tl, 3 Nd and 3 Y, and corners with 6 Tl.", "The formation energy is relative to hcp Tl, double hcp Nd, hcp Y (ferromagnetic in r²SCAN+rVV10, unlike the real metal; the moments lower that metal by about 40 meV per Y atom) and trigonal Se.", "No moments survive from a start with parallel spins.", "The band gap is indirect, from the zone-boundary point k = (0, 0, 0.5) to the zone-boundary point k = (0.5, 0.5, −0.5). The least direct gap lies at the zone-boundary point k = (0, 0, 0.5). Here k is in the reciprocal axes of the conventional cell.", "In VASP's r²SCAN, the gap with spin–orbit coupling is 1.43 eV, against 1.46 eV without it."], "on_the_method": {"known_error": "On compounds with a large volume per atom in our tests, it missed measured formation enthalpies by 0.06 eV per atom and volumes by 1.7% on average. Its competing phases and elements may have used any of our builds. Put on one zero, their energies agreed within 0.13 meV per atom in nine of ten, but about one magnetic run in fifty ended in another state."}}, "run_times": {"relaxation_and_ground_state": ["The learned potential PET-OMat, first guess at the structure, which DFT may not use (12 atoms): 8 s on 4 vCPUs (AMD EPYC).", "Our DFT code, r²SCAN+rVV10 single point (12 atoms, 24 k-points, spin-polarised): 31 s on 4 vCPUs (Intel Xeon).", "Our DFT code, r²SCAN+rVV10 relaxation, 2 runs (12 atoms): 7 s (108 k-points, 3 steps) and 14 s (24 k-points, 5 steps) on 16 vCPUs.", "Our DFT code, r²SCAN+rVV10 single point with band energies, 2 runs (12 atoms, 24 k-points): 11 s (bands at 77 k-points) and 12 s (bands at 46 k-points) on 16 vCPUs (Intel Xeon).", "Our DFT code, r²SCAN+rVV10 single point with band energies (12 atoms, 24 k-points, bands at 17 k-points): 19 s on 4 vCPUs (Intel Xeon)."]}}